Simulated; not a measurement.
{"formula": "La2BiTe", "space_group": "R-3m", "property": "plasma frequency and Fermi velocity", "method": {"name": "r²SCAN+rVV10", "program": "The DFT code and BoltzTraP2 26.3.1", "known_error": "In our tests on 28 metals, its plasma frequencies missed the measured ones by 13% in the median and were mostly too high, most of all in the magnets Fe and FeSn, at 1.7 and 2.6 times the measured."}, "notes": ["BoltzTraP2 interpolated the bands from 396 irreducible k-points. The sums over the Fermi surface are at 300 K, without spin–orbit coupling. The plasma frequency is Drude's, unscreened. All electrons are taken to have one mean free path λ, which isn't calculated. Correlations that make electrons heavier are left out."], "values": {"plasma_frequency_eV": 3.71, "rms_fermi_velocity_1e5_m_per_s": 6.42, "resistivity_times_mean_free_path_1e-16_ohm_m2": 23.5, "lowest_plasma_frequency_eV": 3.59, "highest_plasma_frequency_eV": 3.96, "resistivity_times_mean_free_path_along_best_axis_1e-16_ohm_m2": 20.8, "resistivity_times_mean_free_path_along_worst_axis_1e-16_ohm_m2": 25.1}, "structure": {"cell": {"a": 4.641, "c": 22.562}, "sites": [["La", "6c", 0, 0, 0.2506], ["Bi", "3a", 0, 0, 0], ["Te", "3b", 0, 0, 0.5]], "relaxed_in": "r²SCAN+rVV10", "starting_structure": "a calculated one from the Alexandria database"}, "ground_state": {"method": "r²SCAN+rVV10", "program": "dft", "energy_above_hull_meV_per_atom": 0, "magnetic_order": "none"}, "notes_on_the_results": {"notes": ["The plasma frequency is 3.59 eV in the ab plane and 3.96 along c, with a root mean square of 3.71. On their own k-mesh, these sums have 0.45 states per eV and atom at the Fermi level.", "The resistivity times λ is 25.1 × 10⁻¹⁶ Ω m² in the ab plane and 20.8 along c, with a harmonic mean of 23.5."]}, "run_times": {"this_property": ["r²SCAN+rVV10 single point with band energies, 2 runs (4 atoms, 392 k-points): 12 s (bands at 58 k-points) and 18 s (bands at 144 k-points) on 4 vCPUs (AMD EPYC).", "r²SCAN+rVV10 single point with band energies, 3 runs (4 atoms, 392 k-points): from 8 s to 8 s (both of those: bands at 320 k-points) on 16 vCPUs (AMD EPYC), summing to 24 s.", "BoltzTraP2, band interpolation and Boltzmann transport, 3 runs (4 atoms, 3 bands): from 5 s (58 irreducible k-points) to 6 s (396 irreducible k-points) on 4 vCPUs (AMD EPYC), summing to 16 s.", "Together these used 9.5 vCPU-minutes."]}}